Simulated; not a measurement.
{"formula": "PrAlO3", "space_group": "R-3c", "property": "relaxed structure and ground state", "method": {"name": "r²SCANh", "program": "our DFT code", "in_general": "The crystal is relaxed with density functional theory in our DFT code, a plane-wave PAW code, using r²SCANh, a hybrid of r²SCAN with a tenth of exact exchange, with spin. DFT starts from a learned potential's guess (PET-MAD or PET-OMat) where that lies near the starting structure, and from the starting structure too where the guess goes far. A few collinear magnetic orders are tried wherever a moment survives, and the relaxation keeps the starting symmetry unless such an order lowers it. All this is at 0 K, for perfectly ordered crystals, without zero-point energy, spin–orbit coupling, a Hubbard U or long-range dispersion forces. Here r²SCAN relaxes each crystal first and searches its magnetic orders. r²SCANh then relaxes it again on a coarser k-mesh, and its energy is corrected to the usual mesh by the change that r²SCAN shows between the two. That leaves an error of about 2 meV per atom in an insulator, and up to 20 in a metal. Where both functionals give a crystal no moments and a gap of over 0.15 eV, and r²SCAN shows that the coarser mesh displaces its structure, that is corrected in the same way.", "caveats": ["Holding 4f in the core can leave false steps in formation energy against La and Lu, which keep it in the valence. We haven't measured them in r²SCANh. A frozen 4f shell overstates the lanthanides' contraction. In our r²SCAN tests against measured cells, insulators' volumes were typically 2% too large with Pr or Nd and 1 to 2% too small with Dy to Tm, against 0.5% too large with Y, La or Lu.", "Our PAW files hold the 4f electrons of Pr in the core, as those of a trivalent ion, so its 4f moments and levels are left out unless a method treats that shell by name."]}, "notes": ["Pr is calculated as trivalent, with its 4f electrons held in the core, so their moment and levels are left out. Its PAW file is pslibrary's, regenerated by Quantum ESPRESSO 7.5's atomic code with an added f projector that was set by agreement with VASP.", "Holding 4f in the core can leave false steps in formation energy against La and Lu, which keep it in the valence. We haven't measured them in r²SCANh. A frozen 4f shell overstates the lanthanides' contraction. In our r²SCAN tests against measured cells, insulators' volumes were typically 2% too large with Pr or Nd and 1 to 2% too small with Dy to Tm, against 0.5% too large with Y, La or Lu."], "values": {"volume_Å3_per_atom": 10.68, "density_g_per_cm3": 6.71, "formation_energy_eV_per_atom": -3.594, "band_gap_eV": 5.31, "least_direct_gap_eV": 5.36, "magnetic_order_without_4f_moments": "none"}, "structure": {"cell": {"a": 5.341, "c": 12.967}, "sites": [["Pr", "6a", 0, 0, 0.25], ["Al", "6b", 0, 0, 0], ["O", "18e", 0.459, 0, 0.25]], "relaxed_in": "r²SCANh", "starting_structure": "a calculated one from the Materials Project", "before_relaxation": {"space_group": "R-3c", "cell": {"a": 5.348, "c": 12.972}, "sites": [["Pr", "6a", 0, 0, 0.25], ["Al", "6b", 0, 0, 0], ["O", "18e", 0.4575, 0, 0.25]]}}, "notes_on_the_results": {"notes": ["Relaxed PrAlO₃: space group R-3c, 10 atoms in the primitive cell, 10.68 Å³ per atom, 6.71 g/cm³", "Neighbours: Pr has 12 O (3 at 2.45, 6 at 2.66 and 3 at 2.89 Å) [PrO₁₂ cuboctahedron]. Al has 6 O at 1.90 Å [AlO₆ octahedron]. O has 2 Al at 1.90 Å (167° apart) and 4 Pr (1 at 2.45, 2 at 2.66 and 1 at 2.89 Å). The shortest Pr–Al distance is 3.24 Å, Pr–Pr 3.77 Å and Al–Al 3.77 Å.", "Formation energy: −3.594 eV per atom, from double hcp Pr (space group P6_3/mmc), fcc Al (space group Fm-3m) and O₂ molecules.", "Magnetism: no moments. Pr's 4f moment is left out, since its 4f electrons are held in the core.", "r²SCAN had relaxed the crystal to 10.75 Å³ per atom.", "Band gap (r²SCANh): 5.31 eV, indirect, from the zone-boundary point k = (0, 0.5, 1) to Γ. The least direct gap is 5.36 eV, at Γ. On this structure r²SCAN's gap is 4.49 eV, and its least direct gap is 4.53 eV. Here k is in the reciprocal axes of the conventional cell."]}, "run_times": {"this_calculation": ["Our DFT code, r²SCAN single point, 4 runs (10 atoms): from 1 s (3×3×3 k-mesh) to 8 s (108 k-points, spin-polarised) on 4 vCPUs (AMD EPYC), summing to 17 s.", "Our DFT code, r²SCAN relaxation (10 atoms, 108 k-points, 6 steps): 9 s on 4 vCPUs (AMD EPYC).", "Our DFT code, r²SCANh relaxation (10 atoms, 3×3×3 k-mesh, 5 steps): 20 s on 16 vCPUs (AMD EPYC).", "Our DFT code, r²SCAN single point with band energies, 2 runs (10 atoms, 108 k-points): 4 s (bands at 66 k-points) and 4 s (bands at 8 k-points) on 4 vCPUs (AMD EPYC).", "Our DFT code, r²SCANh single point (10 atoms, 4×4×4 k-mesh): 6 s on 16 vCPUs (AMD EPYC).", "Together these used 9.2 vCPU-minutes."]}}